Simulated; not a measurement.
{"formula": "HfNbMnFe", "space_group": "P4mm", "property": "magnetic ordering temperature, exchange couplings and magnons", "method": {"name": "r²SCAN linear response, with a classical Monte Carlo", "program": "The DFT code and UppASD 6.0.2"}, "notes": ["The spins are turned slightly, with all the electrons free to relax, and the energy is mapped on E = −Σ J e·e over pairs of unit vectors, so a positive J favours parallel spins.", "The Curie–Weiss temperature is much rougher than an ordering temperature, and can have the wrong sign where couplings compete.", "A coupling's neighbours are the number of such pairs that an atom of its first site has, on average.", "The values leave out spin–orbit coupling.", "The remaining notes are on the crystal's structure and ground state.", "r²SCAN puts the magnetic metals Cr, Fe and Co too low in energy beside many of their compounds, so one that has been made can seem unstable, most of all where that element is among its competing phases.", "r²SCAN can give a metal moments that are too large, or that the real one lacks, and can choose the wrong order."], "caution": "Some of these results are doubtful; see the notes after them.", "values": {"neel_temperature_K": 354, "mean_field_temperature_K": 447, "curie_weiss_temperature_K": 369, "model_keeps_the_order": true, "magnon_bandwidth_meV": 303, "fastest_magnon_speed_km_per_s": 35, "slowest_magnon_speed_km_per_s": 22, "mean_spins_by_hirshfeld_partitioning_μB": {"Fe": 1.12}, "chief_couplings": [{"pair": "Fe–Fe", "distance_Å": 3.1, "neighbours": 4, "spins": "parallel", "J_meV": 17.6}, {"pair": "Fe–Fe", "distance_Å": 4.39, "neighbours": 4, "spins": "parallel", "J_meV": -2.1}, {"pair": "Fe–Fe", "distance_Å": 6.18, "neighbours": 2, "spins": "opposed", "J_meV": 2.1}, {"pair": "Fe–Fe", "distance_Å": 6.2, "neighbours": 4, "spins": "parallel", "J_meV": 9.8}, {"pair": "Fe–Fe", "distance_Å": 6.91, "neighbours": 8, "spins": "opposed", "J_meV": -0.7}, {"pair": "Fe–Fe", "distance_Å": 9.29, "neighbours": 4, "spins": "parallel", "J_meV": 1.2}, {"pair": "Fe–Fe", "distance_Å": 9.29, "neighbours": 16, "spins": "opposed", "J_meV": -0.3}]}, "structure": {"cell": {"a": 3.101, "c": 6.18}, "sites": [["Hf", "1a", 0, 0, 0], ["Nb", "1a", 0, 0, 0.4971], ["Mn", "1b", 0.5, 0.5, 0.2625], ["Fe", "1b", 0.5, 0.5, 0.7392]], "relaxed_in": "r²SCAN", "starting_structure": "a calculated one from the Alexandria database"}, "ground_state": {"method": "r²SCAN", "program": "dft", "energy_above_hull_meV_per_atom": 144, "magnetic_order": "antiferromagnetic"}, "notes_on_the_results": {"notes": ["In this calculation it is a metal. The moments on Hf (0.25 μB) and Nb (0.28 μB) count as induced, and not as spins. Induced moments are by Hirshfeld's partitioning. The spins of Fe are given the atoms' own moments, by Hirshfeld's partitioning, since the DFT code's figure for the moment that turns with each is much smaller, or of the other sign. The magnons depend on that choice, and are rough.", "All of one atom's couplings add up to: Fe +116 meV. In such a sum each counts as positive where it favours this order. The model fades them out between 12 and 24 Å, and each sum is of the faded ones, though the chief couplings are given whole. In the model, parallel spins lie 10 meV per spin above this order, with the structure held.", "In the model this order is stable against every small turn, so no spiral, canting or other order lies lower.", "Moments this small change their size as they turn, which the model leaves out, so the temperatures may be wrong by a factor of two or more.", "The magnons are from linear spin-wave theory without anisotropy. The higher magnons would be broadened by the electrons' spin flips. The model holds these small moments at a fixed size, so its magnons may be far off.", "The response is on a k-mesh of 784 points, with a smearing of 0.1 eV.", "A metal's distant couplings converge slowly. In our test on 142 metals of up to 16 atoms, by the force theorem, a k-mesh 1.5 times as fine, with the couplings faded out by 36 Å, changed the mean-field temperature by a median 1%. It changed those stiffnesses and magnon speeds that we would give as values by a median 3%, and one in ten by over 14%, and it reversed the order's stability against small turns in 9 of the metals."]}, "run_times": {"this_property": ["r²SCAN single point (8 atoms, 144 k-points, spin-polarised, light settings): 12 s on 4 vCPUs (AMD EPYC).", "r²SCAN single point with exchange couplings (8 atoms, 784 k-points, spin-polarised): 13 min on 8 vCPUs (Intel Xeon).", "UppASD, classical Heisenberg Monte Carlo temperature scan with the model's ground state and spin waves (2 spins and 950 couplings per cell, supercells of some thousands of spins): 9.2 min on 2 vCPUs (AMD EPYC).", "Together these used 2.0 vCPU-hours."]}}